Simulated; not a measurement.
{"formula": "SrSe", "space_group": "Fm-3m", "property": "the bulk modulus, at the volume where the RPA's energy is least", "method": {"name": "the RPA on the bulk modulus, starting from the crystal as relaxed in r²SCAN+rVV10", "program": "VASP 6.6.1; our DFT code", "by_quantity": ["bulk modulus: RPA"], "in_general": "Exact exchange plus correlation in the random-phase approximation (RPA), on r²SCAN's orbitals, at five volumes, without vibrations. The ground state's own method gives the curve's shape. Against measurements listed by Goldzak et al. (2022) and Levämäki et al. (2014), it missed on average by 2% for seven simple insulators, 4% for ten nonmagnetic transition metals and 7% for five soft metals. r²SCAN missed by 3, 8 and 6%. VASP gives the exchange and correlation energies, or our DFT code for a soft metal, and in a check the other repeats them. Our own scripts choose the cells, combine and extrapolate the runs, and fit the curve.", "caveats": ["The error is judged from the energies' scatter and their changes with the settings, and from the error of the volume, on which a modulus depends steeply. It leaves out the RPA's own error."]}, "notes": ["VASP calculated the energy by the RPA, with exact exchange, on r²SCAN's orbitals, at 24.90, 27.51, 30.41, 33.61 and 37.14 Å³ per atom.", "The error is judged from the energies' scatter and their changes with the settings, and from the error of the volume, on which a modulus depends steeply. It leaves out the RPA's own error. The calculations went as far as 125 k-points."], "structure": {"cell": {"a": 6.242}, "sites": [["Sr", "4a", 0, 0, 0], ["Se", "4b", 0.5, 0.5, 0.5]], "relaxed_in": "r²SCAN+rVV10", "starting_structure": "a measured one from the Crystallography Open Database"}, "values": {"bulk_modulus_by_the_RPA_in_GPa": 48}, "notes_on_the_results": {"notes": ["Bulk modulus by the RPA: 48 ± 3 GPa, at zero pressure and without vibrations. That is at 30.32 Å³ per atom, where its energy is least.", "From the same cells r²SCAN+rVV10 gives 47 GPa, at its own 30.41 Å³ per atom. The two methods' own moduli differ by no more than the error, so this doesn't settle which is the larger.", "At those volumes the RPA's energy lies 203, 44, 0, 42 and 159 meV per atom above the lowest of them, and r²SCAN+rVV10's figures are 206, 47, 0, 41 and 153.", "r²SCAN+rVV10's curve is scaled and tilted to fit the RPA's energies, which scatter about it by 1.3 meV per atom. The symmetry is kept, so nothing here tests whether the crystal is stable."], "on_the_method": {"uncertainty_of_the_calculation": {"bulk modulus": "2.1 GPa"}}}, "run_times": {"this_calculation": ["Our DFT code, r²SCAN+rVV10 relaxation in a fixed cell, 5 runs (2 atoms, 9×9×9 k-mesh, 1 step): 3 to 7 s each on 4 vCPUs, summing to 22 s."]}}